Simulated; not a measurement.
{"formula": "Cs2ZrSe3", "space_group": "Cmcm", "property": "infrared spectrum", "method": {"name": "r²SCAN+rVV10, from the harmonic vibrations at Γ and the Born charges, with the response to a field in r²SCAN", "program": "dft", "known_error": "In our tests of r²SCAN on 200 measured infrared and Raman lines of 41 crystals, half of the frequencies were within 1.6% and nine in ten within 7%, soft ones worst, but no intensity was compared with a measurement."}, "notes": ["By symmetry, the optical modes are 5Ag + 6B1g + 3B2g + 4B3g, seen in Raman spectra alone; 4B1u + 5B2u + 4B3u, seen in infrared spectra alone; and 2Au, seen in neither.", "Only a few kinds of bond are examined in naming a mode's motion, so it may also stretch others.", "The lines are at their harmonic, transverse frequencies. Stability away from Γ wasn't calculated. Intensities are areas, averaged over directions and for a mole of the formula as it's written. A relative one has the largest as 100, and is null where symmetry forbids the line. Brackets give the direction of the field that is absorbed. Only the main shares of the kinetic energy are given.", "The remaining notes are on the crystal's structure and ground state.", "The gap in r²SCAN+rVV10 is typically 20 to 30% too narrow, by our tests."], "structure": {"cell": {"a": 13.004, "b": 9.535, "c": 7.125}, "sites": [["Cs", "8g", 0.1539, 0.1642, 0.25], ["Zr", "4c", 0, 0.5821, 0.25], ["Se", "4c", 0, 0.8426, 0.25], ["Se", "8e", 0.3612, 0, 0]], "relaxed_in": "r²SCAN+rVV10", "starting_structure": "a calculated one from the Materials Project"}, "values": {"infrared_active_lines": 13, "strongest_line_cm-1": 169, "its_intensity_km_per_mol": 702, "total_intensity_km_per_mol": 1169, "highest_polar_longitudinal_frequency_cm-1": 308, "lines": [{"frequency_cm-1": 32, "symmetry": "B2g", "relative_intensity": null, "raman_active": true, "kinetic_energy": "Cs 75%, Se 25%"}, {"frequency_cm-1": 36, "symmetry": "B1u (∥ c)", "relative_intensity": 2, "raman_active": false, "kinetic_energy": "Se 75%, Cs 23%"}, {"frequency_cm-1": 39, "symmetry": "B1g", "relative_intensity": null, "raman_active": true, "kinetic_energy": "Se 69%, Cs 28%"}, {"frequency_cm-1": 43, "symmetry": "Au", "relative_intensity": null, "raman_active": false, "kinetic_energy": "Cs 100%"}, {"frequency_cm-1": 48, "symmetry": "B1g", "relative_intensity": null, "raman_active": true, "kinetic_energy": "Cs 66%, Se 31%"}, {"frequency_cm-1": 51, "symmetry": "B3g", "relative_intensity": null, "raman_active": true, "kinetic_energy": "Cs 97%"}, {"frequency_cm-1": 56, "symmetry": "B1g", "relative_intensity": null, "raman_active": true, "kinetic_energy": "Cs 89%"}, {"frequency_cm-1": 56, "symmetry": "B3u (∥ a)", "relative_intensity": 2, "raman_active": false, "kinetic_energy": "Cs 80%"}, {"frequency_cm-1": 58, "symmetry": "B3g", "relative_intensity": null, "raman_active": true, "kinetic_energy": "Se 98%"}, {"frequency_cm-1": 60, "symmetry": "Ag", "relative_intensity": null, "raman_active": true, "kinetic_energy": "Cs 98%"}, {"frequency_cm-1": 61, "symmetry": "B2u (∥ b)", "relative_intensity": 0, "raman_active": false, "kinetic_energy": "Cs 92%"}, {"frequency_cm-1": 62, "symmetry": "B3u (∥ a)", "relative_intensity": 4, "raman_active": false, "kinetic_energy": "Se 64%, Cs 36%"}, {"frequency_cm-1": 64, "symmetry": "B1u (∥ c)", "relative_intensity": 2, "raman_active": false, "kinetic_energy": "Se 55%, Cs 32%"}, {"frequency_cm-1": 70, "symmetry": "B2g", "relative_intensity": null, "raman_active": true, "kinetic_energy": "Se 75%, Cs 25%"}, {"frequency_cm-1": 71, "symmetry": "Ag", "relative_intensity": null, "raman_active": true, "kinetic_energy": "Cs 99%"}, {"frequency_cm-1": 84, "symmetry": "B3u (∥ a)", "relative_intensity": 2, "raman_active": false, "kinetic_energy": "Se 50%, Cs 40%"}, {"frequency_cm-1": 85, "symmetry": "B2u (∥ b)", "relative_intensity": 8, "raman_active": false, "kinetic_energy": "Cs 63%, Se 27%"}, {"frequency_cm-1": 91, "symmetry": "B1g", "relative_intensity": null, "raman_active": true, "kinetic_energy": "Se 78%, Cs 16%"}, {"frequency_cm-1": 95, "symmetry": "B1u (∥ c)", "relative_intensity": 0, "raman_active": false, "kinetic_energy": "Se 91%"}, {"frequency_cm-1": 103, "symmetry": "Ag", "relative_intensity": null, "raman_active": true, "kinetic_energy": "Se 58%, Zr 40%"}, {"frequency_cm-1": 112, "symmetry": "B1g", "relative_intensity": null, "raman_active": true, "kinetic_energy": "Zr 50%, Se 50%"}, {"frequency_cm-1": 123, "symmetry": "B2u (∥ b)", "relative_intensity": 0, "raman_active": false, "kinetic_energy": "Se 88%"}, {"frequency_cm-1": 132, "symmetry": "B3g", "relative_intensity": null, "raman_active": true, "kinetic_energy": "Se 67%, Zr 30%"}, {"frequency_cm-1": 152, "symmetry": "Au", "relative_intensity": null, "raman_active": false, "kinetic_energy": "Se 100%"}, {"frequency_cm-1": 152, "symmetry": "B2g", "relative_intensity": null, "raman_active": true, "kinetic_energy": "Se 100%", "motion": "stretches Zr–Se"}, {"frequency_cm-1": 169, "symmetry": "B1u (∥ c)", "relative_intensity": 100, "raman_active": false, "kinetic_energy": "Zr 61%, Se 38%", "motion": "stretches Zr–Se"}, {"frequency_cm-1": 202, "symmetry": "Ag", "relative_intensity": null, "raman_active": true, "kinetic_energy": "Se 97%", "motion": "stretches Zr–Se"}, {"frequency_cm-1": 214, "symmetry": "B1g", "relative_intensity": null, "raman_active": true, "kinetic_energy": "Se 62%, Zr 38%", "motion": "stretches Zr–Se"}, {"frequency_cm-1": 216, "symmetry": "B2u (∥ b)", "relative_intensity": 0, "raman_active": false, "kinetic_energy": "Se 99%", "motion": "stretches Zr–Se"}, {"frequency_cm-1": 240, "symmetry": "B3g", "relative_intensity": null, "raman_active": true, "kinetic_energy": "Zr 67%, Se 33%", "motion": "stretches Zr–Se"}, {"frequency_cm-1": 262, "symmetry": "B3u (∥ a)", "relative_intensity": 16, "raman_active": false, "kinetic_energy": "Zr 67%, Se 32%", "motion": "stretches Zr–Se"}, {"frequency_cm-1": 288, "symmetry": "B2u (∥ b)", "relative_intensity": 30, "raman_active": false, "kinetic_energy": "Zr 59%, Se 41%", "motion": "stretches Zr–Se"}, {"frequency_cm-1": 296, "symmetry": "Ag", "relative_intensity": null, "raman_active": true, "kinetic_energy": "Zr 56%, Se 43%", "motion": "stretches Zr–Se"}]}, "ground_state": {"method": "r²SCAN+rVV10", "program": "dft", "energy_above_hull_meV_per_atom": 0, "magnetic_order": "none"}, "notes_on_the_results": {"notes": ["The Born charges, as means over directions and each element's atoms, are 1.33 for Cs, 3.45 for Zr and −2.04 for Se. A line's dipole needn't follow from the mean Born charges, since their principal values run from 1.14 to 1.68 for Cs, from 1.99 to 5.81 for Zr and from −3.71 to −0.81 for Se."]}, "run_times": {"this_property": ["r²SCAN+rVV10 finite-difference Γ-point phonons with their ground state (12 atoms, 36 k-points): 34 s on 16 vCPUs (AMD EPYC).", "r²SCAN DFPT permittivity and Born charges with their ground state (12 atoms, 36 k-points, 6×6×6 k-mesh for the density and further k-points of its own for the field's response): 98 s on 16 vCPUs (AMD EPYC).", "Together these used 35 vCPU-minutes."]}}